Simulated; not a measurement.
{"formula": "CaHfO3", "space_group": "R-3c", "property": "lattice thermal conductivity", "of": {"temperature_K": 300}, "method": {"name": "harmonic phonons by finite displacements in r²SCAN", "program": "Our DFT code for the forces and phonopy 4.13 for the interpolation, with our own scripts for the force constants and sums", "known_error": "In our tests of r²SCAN, 11 of 136 crystals with a measured structure had an imaginary mode, and in 7 crystals whose lowest mode was at 20i to 73i cm⁻¹, VASP's lay within 9 cm⁻¹ of it."}, "notes": ["The values leave out spin–orbit coupling.", "The remaining notes are on the crystal's structure and ground state.", "The gap in r²SCAN is typically 20 to 30% too narrow, by our tests."], "caution": "Some of these results are doubtful; see the notes after them.", "structure": {"cell": {"a": 5.673, "c": 13.911}, "sites": [["Ca", "6a", 0, 0, 0.25], ["Hf", "6b", 0, 0, 0], ["O", "18e", 0.4065, 0, 0.25]], "relaxed_in": "r²SCAN", "starting_structure": "a calculated one from the Open Quantum Materials Database"}, "values": {"conductivity_W_per_m_K": null}, "ground_state": {"method": "r²SCAN", "program": "our DFT code", "energy_above_hull_meV_per_atom": 32, "magnetic_order": "none"}, "notes_on_the_results": {"notes": ["No conductivity was calculated, since the Boltzmann equation needs every phonon to be real.", "There are imaginary modes at 7 of the 8 wavevectors that were calculated. The lowest calculated mode is 125i cm⁻¹ at Γ. It has 59% of its kinetic energy on Ca and 41% on O, and moves the atoms mostly along c. Ca moves furthest. So the crystal would distort at 0 K, unless zero-point motion prevents it. Heat can make such a structure stable, which harmonic phonons can't show.", "The remaining notes are on the crystal's structure and ground state.", "The crystal lies 32 meV per atom above another structure of this formula, one from the Materials Project in space group Pnma."]}, "run_times": {"this_property": ["Our DFT code, r²SCAN single point, 30 runs: from 12 s (10 atoms, 4×4×4 k-mesh) to 28 s (20 atoms, 32 k-points) on 4 vCPUs (AMD EPYC), summing to 11 min.", "Our DFT code, r²SCAN single point, 33 runs (40 atoms, 16 k-points): 10 to 18 s each on 16 vCPUs (AMD EPYC), summing to 8.5 min.", "Our DFT code, r²SCAN DFPT permittivity and Born charges with their ground state (10 atoms, 4×4×4 k-mesh, further k-points of its own for the field's response): 22 s on 4 vCPUs (AMD EPYC).", "phonopy, phonon spectrum and thermal properties from given force constants (10 atoms): 4 s on 4 vCPUs (Intel Xeon).", "phonopy, phonon density of states from given force constants (10 atoms): 3 s on 4 vCPUs (Intel Xeon).", "Together these used 3.1 vCPU-hours."]}}